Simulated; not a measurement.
{"formula": "NaLi3(NH2)4", "space_group": "I-4", "property": "electric field gradients and quadrupole couplings", "method": {"name": "r²SCAN", "program": "dft", "known_error": "In our tests on 74 crystals, 83 quadrupole couplings of various elements lay typically 10% from the measured ones, and within 25% four times in five, though small ones can be far off."}, "notes": ["The gradients are for atoms at rest. Vzz is the tensor's principal value of largest size. A coupling is the size of eQVzz/h, for the isotope's tabulated quadrupole moment Q (Stone, IAEA, INDC(NDS)-0833, 2021). A site's number counts its element's sites in the structure's order.", "Our tests had no ²H, and no ¹⁴N in a molecule. Where water or a CH₃, NH₃ or NH₄ group turns, a measured coupling is an average, and can be far smaller.", "The remaining notes are on the crystal's structure and ground state.", "The gap in r²SCAN is typically 20 to 30% too narrow, by our tests."], "caution": "Some of these results are doubtful; see the notes after them.", "structure": {"cell": {"a": 4.993, "c": 11.474}, "sites": [["Na", "2a", 0, 0, 0], ["Li", "2c", 0, 0.5, 0.25], ["Li", "4e", 0, 0, 0.2386], ["N", "8g", 0.2322, 0.2584, 0.3519], ["H", "8g", 0.0771, 0.6767, 0.6383], ["H", "8g", 0.0958, 0.2566, 0.4184]], "relaxed_in": "r²SCAN", "starting_structure": "a calculated one from the Materials Project"}, "values": {"sites": {"Na": {"Vzz_1e21_V_per_m2": -1.48, "asymmetry": 0.0, "Vzz_axis": "along c (towards a neighbouring Li)", "isotope": "23Na", "quadrupole_coupling_size_MHz": 3.73, "highest_NQR_line_MHz": 1.86}, "Li1": {"Vzz_1e21_V_per_m2": 0.168, "asymmetry": 0.0, "isotope": "7Li", "quadrupole_coupling_size_MHz": 0.162, "highest_NQR_line_MHz": 0.081}, "Li2": {"Vzz_1e21_V_per_m2": -0.097, "asymmetry": 0.99, "isotope": "7Li", "quadrupole_coupling_size_MHz": 0.094, "highest_NQR_line_MHz": 0.054}, "N": {"Vzz_1e21_V_per_m2": -7.59, "asymmetry": 0.81, "isotope": "14N", "quadrupole_coupling_size_MHz": 3.75, "highest_NQR_line_MHz": 3.57}, "H1": {"Vzz_1e21_V_per_m2": 3.83, "asymmetry": 0.1, "isotope": "2H", "quadrupole_coupling_size_MHz": 0.265, "highest_NQR_line_MHz": 0.205}, "H2": {"Vzz_1e21_V_per_m2": 3.77, "asymmetry": 0.11, "isotope": "2H", "quadrupole_coupling_size_MHz": 0.26, "highest_NQR_line_MHz": 0.202}}}, "ground_state": {"method": "r²SCAN", "program": "dft", "energy_above_hull_meV_per_atom": 0, "magnetic_order": "none"}, "notes_on_the_results": {"notes": ["Where the asymmetry is near 1, Vzz's sign and axis say little."]}, "run_times": {"this_property": ["r²SCAN single point with electric field gradients (16 atoms, 256 k-points): 7 s on 4 vCPUs (AMD EPYC)."]}}